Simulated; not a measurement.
{"material": "amorphous SiO₂/largely crystalline HfO₂ with an oxide layer of 50% Li and 50% Nb", "family": "dipole layers between amorphous silica and largely crystalline hafnia", "design": {"dopant": "Li", "codopant": "Nb", "share": 50}, "added_cations_1e14_per_cm2": {"Li": 3.63, "Nb": 3.63}, "method": "Learned potentials made this structure. NEP89 quenched the two films, and PET-MAD relaxed them, and then, with every mass set to 25 u, melted the middle of the stack at 5000 K, held it at 3200 K for 4.5 ps, cooled it to 1400 K in 9 ps and then to 100 K, and relaxed it. r²SCAN at 500 eV (PAW, Γ point, dipole correction) then relaxed it for up to 12 steps, towards 0.12 eV/Å. Atoms tagged 0 stayed where the potentials put them, and those tagged 2 moved as one body. The undoped stacks' and crystalline oxides' values were calculated beforehand in the DFT code, with the same PAW files. A threshold shift is the vacuum step of a blank, which is the same stack with a layer of HfO₂, less this stack's.", "check_against_measurements": "This method missed its check: for six elements, differences between mean shifts were 0.32 V off, where 0.25 was allowed and predicting no change gives 0.44. That supports a large change's direction, and not its size. The other quantities are unchecked. No measured shift was compared for Li. No measured shift was compared for Nb.", "limits": "There is no silicon channel, gate metal or fixed charge, and the layer was put at the interface by hand. The potentials have no explicit long-range electrostatics. PET-MAD's energies favour large dipoles more than r²SCAN's do, so it probably exaggerates differences between layers. The slab's free faces can set its gap. The melt's height is fixed by an assumed volume for each oxide, which the added thickness mostly repeats.", "note": "This is one small glass. Its step scatters from glass to glass by 0.6 to 1.2 V, depending on the layer, so only the mean of many is a prediction. A state's shares are as the DFT code divides it among the atoms, and another division would give other shares.", "zero_of_the_shifts": "The blank only adds HfO₂ to HfO₂, which should shift nothing, yet its vacuum step lies 0.26 ± 0.05 V from that of the stack with no layer, for an unknown cause. So the zero of these shifts is unsure by about that much, and those from the blank were mostly more negative than the measured ones.", "threshold_shift_of_all_cells_V": {"mean": -0.575, "standard_error": 0.079, "cells": 125, "mean_from_the_stack_with_no_layer": -0.315}, "r2SCAN": {"vacuum_step_hafnia_less_silica_eV": -0.319, "slab_gap_eV": 3.27, "highest_filled_state_shares": {"O": 0.95, "Si": 0.0, "Hf": 0.04, "Li": 0.0, "Nb": 0.0}, "lowest_empty_state_shares": {"O": 0.31, "Si": 0.01, "Hf": 0.03, "Li": 0.0, "Nb": 0.64}, "threshold_shift_V": -0.947, "largest_force_left_eV_per_angstrom": 0.085, "dopants": {"Li": {"effective_coordination_number": 3.17, "oxygen_bond_angstrom": 1.952, "share_of_its_oxygens_on_Si": 0.33, "share_of_its_oxygens_on_Hf": 0.67}, "Nb": {"effective_coordination_number": 4.74, "oxygen_bond_angstrom": 1.927, "share_of_its_oxygens_on_Si": 0.35, "share_of_its_oxygens_on_Hf": 0.7}}, "Si_O_Si_bridges": 40, "oxygens_on_one_Si": 16, "O_O_bonds": 0}, "structure_from_the_learned_potentials": {"cell_angstrom": [10.5, 10.5, 29.0], "elements": "O O Si O O O O O O Si Si O Si Si Si O O O Si O O O Si O O O Si Si O O Si O O O Si O Si O O Si O O O O O Si O Si O Si Si O O Si Si Si O O O O O Si O O O O Si Si O O O O Hf O O Hf Hf O O Hf O O O Hf O O O O O O O O O Hf O O O Hf Hf O O Hf O Hf O O Hf O Hf O Hf O O O Hf O Hf Hf O O O O O Hf Hf O Hf Hf Hf Hf O O O O O O Hf O O O O Hf O O Li O Li O Nb O Li O O Li O O O Nb O Nb O O Nb O", "tags": "01111011100000101111101111100001011011100010001001100011011011101101010121122121111122211211222211222111122221212111122222112112111111221122222211111111111111111111", "positions_angstrom": [[4.499, 5.243, 8.281], [1.98, 2.564, 9.978], [8.225, 6.83, 16.376], [1.456, 1.164, 16.715], [1.898, 7.923, 11.459], [5.368, 9.921, 8.11], [9.785, 6.82, 15.706], [9.658, 0.613, 10.04], [10.288, 6.726, 10.422], [0.792, 3.009, 8.931], [7.914, 2.068, 6.657], [8.447, 5.785, 8.79], [2.76, 0.124, 5.916], [0.438, 2.083, 6.146], [8.83, 7.012, 9.759], [2.792, 8.955, 5.503], [10.433, 6.994, 13.077], [8.851, 8.595, 9.276], [0.338, 7.654, 11.65], [5.955, 6.507, 12.685], [9.965, 9.037, 11.616], [0.823, 3.657, 5.762], [3.429, 8.206, 10.997], [5.75, 1.057, 10.086], [7.612, 10.103, 11.23], [7.798, 2.248, 11.023], [2.663, 3.247, 11.297], [3.788, 9.513, 8.304], [1.086, 4.467, 8.212], [6.609, 2.054, 5.652], [2.963, 7.455, 6.334], [3.528, 4.445, 10.67], [4.731, 3.863, 6.026], [2.19, 4.746, 14.639], [4.522, 5.417, 9.889], [4.02, 1.155, 5.498], [1.217, 3.773, 13.84], [1.327, 2.237, 14.411], [4.234, 8.49, 12.381], [8.201, 5.135, 7.333], [9.337, 1.757, 5.904], [6.716, 5.608, 6.764], [9.859, 1.77, 12.447], [8.079, 3.522, 7.361], [2.84, 0.066, 7.536], [6.01, 0.874, 8.526], [4.112, 6.921, 10.298], [5.057, 2.26, 6.184], [9.622, 5.495, 6.563], [9.403, 1.995, 10.916], [6.771, 1.046, 11.313], [3.342, 8.028, 7.811], [1.396, 0.926, 5.456], [5.08, 5.308, 6.751], [2.407, 1.503, 15.49], [6.882, 5.831, 11.579], [7.493, 1.018, 7.847], [3.553, 2.348, 12.32], [9.633, 0.288, 18.361], [1.676, 6.366, 6.351], [6.021, 5.081, 10.445], [5.158, 7.664, 13.457], [10.003, 3.129, 9.926], [4.261, 6.503, 5.953], [3.494, 9.43, 9.926], [7.695, 7.073, 10.91], [0.707, 5.04, 6.7], [9.031, 9.704, 10.468], [0.707, 1.94, 7.728], [1.473, 3.865, 12.245], [5.08, 1.998, 7.797], [6.021, 1.063, 12.713], [9.049, 4.672, 22.005], [5.753, 4.828, 19.753], [9.365, 2.106, 16.002], [3.798, 2.085, 23.11], [7.298, 2.086, 23.112], [6.818, 0.303, 17.498], [5.546, 6.034, 23.485], [0.217, 9.33, 19.213], [3.663, 2.508, 15.828], [3.847, 7.375, 18.877], [4.464, 5.288, 16.98], [8.08, 7.103, 19.684], [0.294, 8.808, 21.729], [9.05, 3.23, 23.534], [3.797, 8.808, 21.726], [8.103, 6.119, 17.795], [6.211, 2.186, 19.267], [3.801, 6.086, 21.527], [4.066, 0.474, 18.072], [7.903, 8.406, 16.317], [7.292, 8.807, 21.727], [9.042, 9.92, 22.012], [7.295, 6.088, 21.527], [9.043, 0.786, 23.484], [2.078, 4.867, 19.875], [0.444, 5.444, 18.875], [5.545, 9.924, 22.015], [7.302, 3.558, 21.718], [2.046, 3.227, 23.528], [10.451, 2.069, 17.819], [10.158, 4.128, 14.172], [9.111, 5.684, 13.8], [8.792, 4.987, 19.865], [0.298, 6.088, 21.525], [5.55, 4.674, 22.003], [5.546, 0.789, 23.491], [0.294, 7.331, 23.115], [5.766, 10.096, 19.947], [3.796, 7.332, 23.115], [5.414, 3.549, 14.165], [9.041, 8.476, 23.539], [3.894, 3.055, 18.568], [5.171, 2.024, 17.328], [8.77, 9.31, 19.992], [3.835, 5.391, 18.913], [0.296, 2.085, 23.109], [2.045, 6.032, 23.481], [3.8, 3.556, 21.717], [2.046, 0.785, 23.482], [0.293, 0.837, 21.526], [0.734, 8.912, 17.308], [7.621, 0.572, 19.328], [7.292, 7.332, 23.116], [7.624, 5.815, 15.227], [9.724, 1.141, 14.371], [2.045, 9.919, 22.01], [4.938, 8.941, 18.498], [3.035, 6.019, 15.847], [1.887, 5.943, 17.534], [8.644, 2.4, 19.178], [2.007, 10.025, 19.857], [6.573, 7.887, 18.845], [3.803, 0.837, 21.528], [2.045, 8.475, 23.538], [3.056, 1.449, 19.532], [10.221, 4.084, 17.655], [7.293, 0.838, 21.528], [0.298, 3.557, 21.715], [5.543, 8.479, 23.544], [2.049, 4.671, 22.003], [9.046, 6.034, 23.483], [5.548, 3.232, 23.53], [8.727, 3.823, 16.366], [5.725, 1.07, 15.419], [7.458, 9.565, 13.024], [6.806, 3.585, 17.207], [4.722, 1.968, 13.875], [8.01, 4.976, 12.354], [3.624, 9.193, 15.155], [2.143, 7.854, 15.253], [8.072, 0.041, 14.488], [5.907, 4.843, 15.655], [3.203, 0.443, 14.564], [1.318, 2.179, 19.257], [0.214, 9.916, 14.606], [7.27, 3.78, 19.007], [10.117, 7.332, 19.12], [0.466, 8.401, 15.617], [6.158, 8.799, 14.062], [5.108, 9.004, 16.461], [6.67, 9.865, 15.741], [4.384, 6.932, 14.636]]}, "structure_after_r2SCAN": {"cell_angstrom": [10.5, 10.5, 29.0], "elements": "O O Si O O O O O O Si Si O Si Si Si O O O Si O O O Si O O O Si Si O O Si O O O Si O Si O O Si O O O O O Si O Si O Si Si O O Si Si Si O O O O O Si O O O O Si Si O O O O Hf O O Hf Hf O O Hf O O O Hf O O O O O O O O O Hf O O O Hf Hf O O Hf O Hf O O Hf O Hf O Hf O O O Hf O Hf Hf O O O O O Hf Hf O Hf Hf Hf Hf O O O O O O Hf O O O O Hf O O Li O Li O Nb O Li O O Li O O O Nb O Nb O O Nb O", "tags": "01111011100000101111101111100001011011100010001001100011011011101101010121122121111122211211222211222111122221212111122222112112111111221122222211111111111111111111", "positions_angstrom": [[4.499, 5.243, 8.281], [2.006, 2.566, 9.944], [8.339, 6.743, 16.264], [1.612, 1.067, 16.627], [1.96, 7.837, 11.385], [5.368, 9.921, 8.11], [9.897, 6.69, 15.612], [9.706, 0.642, 9.948], [10.284, 6.705, 10.425], [0.792, 3.009, 8.931], [7.914, 2.068, 6.657], [8.447, 5.785, 8.79], [2.76, 0.124, 5.916], [0.438, 2.083, 6.146], [8.851, 7.027, 9.726], [2.792, 8.955, 5.503], [10.492, 7.05, 13.06], [8.938, 8.589, 9.195], [0.394, 7.657, 11.605], [5.978, 6.384, 12.6], [10.078, 9.07, 11.507], [0.823, 3.657, 5.762], [3.494, 8.171, 10.979], [5.76, 1.064, 10.079], [7.682, 10.08, 11.112], [7.831, 2.224, 11.005], [2.713, 3.233, 11.26], [3.788, 9.513, 8.304], [1.086, 4.467, 8.212], [6.609, 2.054, 5.652], [2.963, 7.455, 6.334], [3.563, 4.46, 10.665], [4.731, 3.863, 6.026], [2.249, 4.679, 14.574], [4.575, 5.403, 9.879], [4.02, 1.155, 5.498], [1.265, 3.709, 13.791], [1.414, 2.168, 14.33], [4.275, 8.413, 12.382], [8.201, 5.135, 7.333], [9.337, 1.757, 5.904], [6.716, 5.608, 6.764], [9.936, 1.735, 12.377], [8.079, 3.522, 7.361], [2.84, 0.066, 7.536], [6.01, 0.874, 8.526], [4.224, 6.927, 10.259], [5.057, 2.26, 6.184], [9.622, 5.495, 6.563], [9.434, 1.989, 10.877], [6.825, 1.001, 11.265], [3.342, 8.028, 7.811], [1.396, 0.926, 5.456], [5.08, 5.308, 6.751], [2.519, 1.439, 15.385], [6.95, 5.811, 11.48], [7.493, 1.018, 7.847], [3.626, 2.322, 12.249], [9.783, 0.173, 18.295], [1.676, 6.366, 6.351], [6.09, 5.033, 10.362], [5.241, 7.557, 13.407], [10.011, 3.155, 9.915], [4.261, 6.503, 5.953], [3.522, 9.418, 9.928], [7.673, 7.126, 10.832], [0.707, 5.04, 6.7], [9.116, 9.716, 10.369], [0.707, 1.94, 7.728], [1.516, 3.832, 12.201], [5.08, 1.998, 7.797], [6.09, 0.925, 12.665], [9.194, 4.497, 21.854], [5.91, 4.676, 19.601], [9.506, 1.923, 15.919], [3.942, 1.91, 22.959], [7.442, 1.911, 22.961], [7.007, 0.171, 17.355], [5.692, 5.859, 23.334], [0.358, 9.182, 19.076], [3.779, 2.452, 15.693], [3.96, 7.213, 18.688], [4.572, 5.124, 16.873], [8.201, 6.992, 19.559], [0.438, 8.633, 21.578], [9.195, 3.054, 23.383], [3.942, 8.632, 21.575], [8.212, 6.009, 17.671], [6.363, 2.061, 19.096], [3.946, 5.911, 21.375], [4.229, 0.368, 17.917], [8.055, 8.325, 16.206], [7.437, 8.631, 21.576], [9.187, 9.745, 21.861], [7.44, 5.912, 21.375], [9.188, 0.611, 23.333], [2.22, 4.729, 19.731], [0.567, 5.316, 18.769], [5.69, 9.749, 21.864], [7.447, 3.382, 21.567], [2.191, 3.052, 23.377], [10.599, 1.942, 17.74], [10.203, 4.074, 14.119], [9.201, 5.651, 13.703], [8.946, 4.853, 19.721], [0.443, 5.913, 21.374], [5.695, 4.499, 21.852], [5.691, 0.614, 23.34], [0.439, 7.156, 22.964], [5.886, 9.958, 19.802], [3.941, 7.157, 22.964], [5.567, 3.453, 14.058], [9.186, 8.3, 23.388], [4.03, 2.929, 18.453], [5.316, 1.934, 17.204], [8.892, 9.139, 19.838], [3.994, 5.213, 18.817], [0.441, 1.909, 22.958], [2.19, 5.857, 23.33], [3.945, 3.381, 21.565], [2.191, 0.61, 23.331], [0.438, 0.662, 21.374], [0.806, 8.813, 17.15], [7.76, 0.441, 19.201], [7.437, 7.156, 22.965], [7.7, 5.788, 15.083], [9.836, 1.004, 14.268], [2.19, 9.744, 21.859], [5.05, 8.79, 18.368], [3.137, 5.911, 15.787], [1.935, 5.858, 17.396], [8.788, 2.271, 19.068], [2.173, 9.862, 19.699], [6.674, 7.738, 18.723], [3.948, 0.662, 21.376], [2.19, 8.3, 23.386], [3.215, 1.295, 19.405], [10.347, 3.946, 17.544], [7.438, 0.662, 21.377], [0.443, 3.382, 21.563], [5.688, 8.303, 23.393], [2.194, 4.496, 21.852], [9.191, 5.859, 23.332], [5.693, 3.056, 23.378], [8.95, 3.677, 16.185], [5.828, 0.965, 15.317], [7.486, 9.506, 12.898], [6.981, 3.47, 17.042], [4.812, 1.898, 13.789], [8.151, 5.002, 12.191], [3.711, 9.155, 15.097], [2.285, 7.768, 15.151], [8.173, -0.059, 14.34], [6.019, 4.776, 15.512], [3.31, 0.386, 14.451], [1.484, 2.047, 19.158], [0.356, 9.809, 14.475], [7.449, 3.665, 18.839], [10.249, 7.196, 18.997], [0.589, 8.272, 15.46], [6.284, 8.672, 13.965], [5.231, 8.9, 16.342], [6.797, 9.771, 15.631], [4.515, 6.804, 14.596]]}, "run_times": ["melt and quench of 2 cells with the learned potential PET-MAD, 64 runs (164 atoms): 2,127 to 5,883 s each on 4 vCPUs (AMD EPYC, Intel Xeon).", "r²SCAN relaxation, 125 runs (164 atoms): 100 to 627 s each on 16 vCPUs (AMD EPYC, Intel Xeon).", "HSE06 single point, 4 runs (164 atoms): 667 to 823 s each on 16 vCPUs (AMD EPYC, Intel Xeon)."]}